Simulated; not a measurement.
{"formula": "Li8N2Se", "space_group": "I4_1md", "property": "point defect", "of": {"defect": "Li vacancy", "site": ["Li", "4a", 0, 0, 0.4229]}, "method": {"name": "r²SCAN supercell at one k-point, searched from several starting structures in PBEsol, corrected for its size, and set against HSE06's band edges", "program": "VASP 6.6.1, with our DFT code for the band edges and the permittivity, and pydefect 0.10.1 for the correction", "known_error": "This sort of defect wasn't checked systematically, but donors' levels deeper than 0.1 eV were 0.4 eV from measured ones on average, and anion vacancies' 0.6 eV, and localised holes were up to 0.8 eV too deep; formation energies were 0.5 eV off for Schottky and Frenkel pairs, nearly all in halides, and a like calculation of neutral oxygen vacancies was 0.8 eV off."}, "notes": ["Aligned by the mean electrostatic potential, HSE06's valence-band top lies 0.59 eV below r²SCAN's, and its conduction-band bottom 0.12 eV below r²SCAN's, whose gap is 2.53 eV with the supercell's settings. Unless it is said below, a deep level stays put while those edges move, so its depth changes by that edge's shift.", "The remaining notes are on the crystal's structure and ground state.", "The gap in r²SCAN is typically 20 to 30% too narrow, by our tests."], "caution": "Some of these results are doubtful; see the notes after them.", "structure": {"cell": {"a": 7.02, "c": 9.897}, "sites": [["Li", "4a", 0, 0, 0], ["Li", "4a", 0, 0, 0.4229], ["Li", "8b", 0, 0.1533, 0.1935], ["Li", "16c", 0.1881, 0.2353, 0.5584], ["N", "8b", 0, 0.2685, 0.3841], ["Se", "4a", 0, 0, 0.7349]], "relaxed_in": "r²SCAN", "starting_structure": "a calculated one from the Materials Project"}, "values": {"host_band_gap_eV": 3.0, "stable_charges": [0, -1], "further_charges_may_be_stable": true, "transition_levels": [{"charges": "0/-1", "above_valence_band_eV": 0.81, "below_conduction_band_eV": 2.19, "kind": "hole localised at the defect"}], "formation_energy_with_fermi_level_at_valence_band_top_eV": {"0": 1.12, "-1": 1.94}, "formation_energy_with_fermi_level_in_mid_gap_eV": 0.43, "growth_for_these_energies": {"favours_the_defect": "most", "chemical_potentials_from_elements_at_0_K_eV": {"Li": -0.26}, "in_equilibrium_with": ["N₂ gas at 1000 K and 1 bar", "solid Li₂Se from the Materials Project"]}, "opposite_growth": {"chemical_potentials_from_elements_at_0_K_eV": {"Li": 0.0}, "in_equilibrium_with": ["elemental Li"], "adds_to_formation_energy_eV": 0.26}, "unpaired_electrons": {"0": 1, "-1": 0}}, "ground_state": {"method": "r²SCAN", "program": "our DFT code", "energy_above_hull_meV_per_atom": 0, "magnetic_order": "none"}, "notes_on_the_results": {"notes": ["Charges from +1 to −1 were calculated, in a supercell of 88 atoms whose images lie 9.9 Å apart. There, at one mean-value k-point, away from Γ, VASP relaxed 16 defect structures with PBEsol, and then, with r²SCAN, the best at each charge that the defect held. A relaxation stops, often at its first step in the second functional, once it is predicted to gain under 4 meV more in the first or 8 meV in the second, and that gain is counted. One that runs out of steps may have up to 50 meV left. The size correction (after Kumagai and Oba) uses a static permittivity of 18.5 to 18.6 by axis. Of three sites it is on the one that is lowest at a charge of −1, by 0.02 and 0.04 eV in PBEsol. Its other charges were started only there, and on another site its levels may differ. Of the four sites that Li has, only three were calculated.", "At the level (0/−1) the hole is localised on a single N (one with 8 Li neighbours). Its energy is taken from the orbital that it empties, in the distorted cell with that orbital filled, since r²SCAN would spread it out, and moves with the valence-band top from r²SCAN to HSE06. In our tests holes that spread this far over their neighbours came out 0.2 to 0.3 eV too deep in a cell of the usual size. It isn't known whether the defect can turn positive, since no starting structure put a second hole into the first one's distortion.", "At a charge of −1, one Li atom nearby moves 1.8 Å, to lie between two empty sites, and then has 2 N at 1.97 Å and 4 Li at 2.26 Å, while one other Li atom moves 1.5 Å towards the site. At a charge of 0 the defect has the localised hole. 44% of its orbital is on one N, with 8% on another N nearby. The first N's 8 bonds to Li, of 1.96 to 2.10 Å, lengthen by between 0.01 and 0.09 Å.", "The following capture's numbers are only for information, and aren't settled, since the carrier is loosely trapped, and in GaN such a one's emission came out 0.8 eV too low. At a charge of 0 the defect can capture an electron from the conduction-band bottom, which frees 2.19 eV. The atoms then move, by 1.1 amu^½ Å in mass-weighted distance, and give 0.49 eV to phonons, so the emission peaks at 1.70 eV. Of that relaxation, 0.27 eV is the correction for the cell's size, mostly for the ions' polarisation beyond it. The motion and its forces are only those within the cell. By the forces that set off that motion, the phonons' mean energy is 69 meV, and so the Huang–Rhys factor is 7.1. That makes the band 0.44 eV wide at half its height in the cold, and 0.47 eV at 300 K. The two states' parabolas cross 1.5 eV up, which is the classical barrier to capture without light. Any error in HSE06's gap passes into these energies.", "By this method a hole also traps itself in the perfect crystal, by 0.40 eV, so no more than the rest of its depth binds it to the defect.", "N₂ is taken as no richer than at 1000 K and 1 bar, and all else is at 0 K. With the Fermi level less than 1.07 eV below the conduction-band bottom its energy is below zero, so it would form until it had pushed the Fermi level back.", "Only the nearest neighbours are listed, so longer bonds may be left out. HSE06 often makes so wide a gap too narrow, by a few tenths of an eV or, in the widest, by over 2 eV, so levels may lie further from one edge or both than is given, and one just inside the true gap may be missed. The edges' error also passes into the formation energies of charged states, and of those with a shallow or localised carrier."]}, "run_times": {"this_property": ["Our DFT code, r²SCAN single point (22 atoms, 75 k-points): 10 s on 4 vCPUs (Intel Xeon).", "Our DFT code, HSE06 single point with band energies (22 atoms, 75 k-points, bands at 4 k-points): 1.8 min on 16 vCPUs (Intel Xeon).", "Our DFT code, r²SCAN single point with band energies (22 atoms, 75 k-points, bands at 4 k-points): 12 s on 4 vCPUs (Intel Xeon).", "Our DFT code, r²SCAN DFPT Γ-point phonons, permittivity and Born charges with their ground state (22 atoms, 75 k-points, further k-points of its own for the field's response): 41 s on 16 vCPUs (AMD EPYC).", "pydefect, finite-size charge corrections, 19 runs: 2 to 6 s each on 4 vCPUs, summing to 57 s.", "Its runs, timed or not, include those on the perfect crystal, and any on an element, but not those behind its hull of competing phases."]}}